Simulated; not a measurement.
{"material": "amorphous Hf₂Si₂O₅N₂", "defect": "C in place of N", "method": "These results are calculated by density functional theory, in the hybrid HSE06 unless a key names another functional. The film is modelled by 6 periodic cells, with no surface, which were chosen from 12 for a low energy, a wide gap and few dangling bonds. First the learned potential PET-MAD-S 1.6 quenched them from the melt at about 70 K/ps, with springs to keep hot anions from pairing. r²SCAN then aged each by keeping whichever of over 100 local disturbances lowered it, and r²SCAN+rVV10 relaxed it to zero stress. Plain r²SCAN then relaxed its atoms once more. Each site is a random N atom of a cell. The film only relaxes about the defect, and isn't melted or annealed with it, so an impurity that was there during growth may be bonded otherwise. Our plane-wave PAW DFT code relaxed each charge at fixed volume and spin, first in r²SCAN (500 eV) from distorted starts and from the neighbouring charges' structures, and then in HSE06 (450 eV) from the best of those, at Γ. Spin–orbit coupling and zero-point motion are left out. Charged cells have Kumagai and Oba's correction, and vertical levels that of Gake et al., both in our own code, with the film's dielectric constants from perturbation theory in r²SCAN, at Γ in one to three of its cells.", "known_error": "In our tests, mostly on vacancies, H and main-group guests in oxides and nitrides, a site's thermodynamic level in HSE06 moved by 0.05 eV in VASP at the same structures (root mean square), by 0.2 in a cell four times as large, and by 0.2 with 60% more starts, which moved a mean of six sites by 0.1. Most hardly moved, and a few by 1 eV or more. Those starts moved HSE06's vertical levels by 0.4 eV, and formation energies in both HSE06 and r²SCAN by 0.2, apart from two sites in Si₃N₄. Where we compared them, HSE06's gaps of such cells lay from about 1.5 eV under measured ones (SiO₂ and AlN) to about 1 over (Nb₂O₅), so whether a level near an edge is in a real film's gap isn't settled.", "check_against_measurements": "We found no measured level of an identified defect in an amorphous nitride. In HSE06, eleven vertical levels in amorphous oxides were 0.9 eV from measured absorption, photoemission and detrapping energies (root mean square), which misses our bar of 0.6, though an absorption also has the attraction that these leave out. The error in a change was 1.2 eV, against 2.1 for predicting none. HSE06's thermodynamic levels in two silicate glasses failed against redox potentials in melts: under 80% of pairs were in order, and changes were worse than predicting none. A melt compensates each charge and these cells don't, and the errors follow the defect's charge, by about 1 eV for each unit.", "definitions": "A level is the Fermi level at which two relaxed charges are equal in energy, whatever barrier lies between them. A vertical level keeps the atoms of its first charge, and has no attraction between electron and hole. Each method's edges are its own highest filled and lowest empty levels of the same cell with nothing added. They can be tail states, and they and the film's own traps can lie on the miscoordinated atoms that a fast quench leaves. U is the level at which a charge gains an electron less that at which it loses one. It is given only at sites where every carrier is on or beside the defect, so its mean needn't be the difference of the mean levels. A carrier counts as spread if under about half of it lies in a sphere of 15 atoms' volume. So small a cell can't hold a shallow, hydrogen-like state. A state with no unpaired electron is spin-restricted. Each method has its own state of each charge, which is the lowest that it found, except that one with a spread carrier has to be 0.7 eV lower to count, and one with a carrier trapped elsewhere 0.5 eV. Charges that weren't tried can be lower, as the film itself can trap further carriers. A bond is any contact within 0.45 Å of the covalent radii's sum that no third atom bridges at over 80°. Formation energies have the Fermi level at the method's own valence edge, and exchange atoms with graphite and N₂ molecules. They leave out what the glass itself gained, where undoing the defect shows a gain. An atom's spin or share is that in its Voronoi cell.", "charges_tried": ["+2", "+1", "0", "−1"], "site": "2 of 6", "place_angstrom": [8.46, 10.96, 8.68], "bonds_of_the_N_that_was_there_in_r2scan": "Si at 1.68, Hf at 1.95, Hf at 2.06 Å", "the_host_cells_atoms_by_number_of_bonds_in_r2scan": {"Hf": {"5": 5, "6": 8, "7": 7}, "N": {"3": 13, "4": 7}, "O": {"2": 19, "3": 27, "4": 4}, "Si": {"4": 20}}, "structure_before_relaxing_made_from_the_r2scan_host": {"lattice_angstrom": [[11.455, 0.449, -0.121], [0.453, 11.034, -0.232], [-0.119, -0.224, 11.105]], "positions_angstrom": {"Hf1": [3.42, 9.98, 8.93], "Hf2": [8.61, 2.33, 2.65], "Hf3": [7.91, 3.06, 6.14], "Hf4": [0.25, 1.92, 4.17], "Hf5": [-0.2, 7.0, 1.95], "Hf6": [10.84, 3.93, 0.81], "Hf7": [9.55, 0.52, 7.88], "Hf8": [0.76, 9.98, 2.59], "Hf9": [3.11, 8.39, 0.63], "Hf10": [9.37, 10.28, 3.95], "Hf11": [5.69, 11.09, 10.83], "Hf12": [2.98, 0.39, 5.94], "Hf13": [1.41, 6.32, 4.52], "Hf14": [5.5, 1.24, 3.21], "Hf15": [6.29, 0.53, 7.94], "Hf16": [3.27, 5.1, 10.76], "Hf17": [2.29, 0.94, 0.86], "Hf18": [9.76, 4.88, 4.41], "Hf19": [0.36, 7.86, 10.0], "Hf20": [6.05, 4.34, 3.21], "N21": [3.08, 7.4, 5.21], "N22": [2.16, 9.98, 4.39], "N23": [2.19, 0.65, 9.81], "N24": [6.29, 5.25, 1.44], "N25": [8.78, 5.88, 8.66], "N26": [7.44, 10.06, -0.13], "N27": [10.71, 1.06, 9.57], "N28": [4.09, 0.1, 4.29], "N29": [2.78, 10.25, 1.85], "N30": [2.93, 9.82, 6.92], "N31": [2.13, 4.4, 4.07], "N32": [8.01, 3.86, 4.06], "N33": [10.63, 3.36, 5.56], "N34": [4.58, 7.02, 0.16], "N35": [9.26, 3.08, 7.87], "N36": [-0.98, 0.41, 3.71], "N37": [7.49, 3.8, 10.07], "N38": [7.73, 6.61, -0.03], "N39": [6.3, 3.1, 7.65], "O40": [0.54, 2.04, 8.01], "O41": [11.2, 4.92, 7.79], "O42": [0.82, 2.33, 11.0], "O43": [6.53, 8.11, 1.75], "O44": [3.91, 3.89, 6.26], "O45": [6.66, 2.59, 2.12], "O46": [4.42, 1.39, 6.95], "O47": [11.1, 9.52, 8.19], "O48": [9.49, 1.88, 0.83], "O49": [5.96, 2.63, 5.14], "O50": [1.79, 2.24, 2.57], "O51": [4.78, 4.09, 9.86], "O52": [4.21, 9.72, 10.9], "O53": [8.69, 5.34, 6.08], "O54": [2.98, 4.32, 1.33], "O55": [10.85, 6.48, 3.82], "O56": [11.58, 5.56, 1.39], "O57": [7.63, 0.85, 3.7], "O58": [8.05, 1.13, 6.52], "O59": [10.55, 3.53, 2.95], "O60": [0.82, 8.05, 5.99], "O61": [8.17, 8.98, 4.8], "O62": [8.71, 8.35, 9.28], "O63": [10.08, 4.25, 10.18], "O64": [1.64, 4.99, 6.46], "O65": [6.53, 10.06, 6.5], "O66": [4.14, 8.42, 3.0], "O67": [2.09, 8.86, 9.95], "O68": [10.26, 7.17, 10.86], "O69": [8.84, 4.33, 1.4], "O70": [5.84, 1.65, 9.82], "O71": [10.96, 9.1, 3.27], "O72": [1.96, 2.2, 5.59], "O73": [1.64, 7.04, 2.75], "O74": [5.02, 5.92, 3.86], "O75": [0.81, 6.73, 8.41], "O76": [0.7, 11.24, 0.86], "O77": [10.0, 7.54, 6.67], "O78": [10.16, 10.33, -0.39], "O79": [4.31, 3.11, 3.25], "O80": [2.22, 4.58, 9.08], "O81": [7.4, 7.52, 6.89], "O82": [6.23, 10.66, 1.88], "O83": [4.2, 1.37, 1.28], "O84": [5.68, 8.14, 5.05], "O85": [5.38, 10.52, 8.83], "O86": [10.32, 10.22, 5.98], "O87": [8.74, 9.53, 2.18], "O88": [1.95, 6.81, -0.15], "O89": [0.68, 8.61, 1.0], "Si90": [4.51, 7.39, 4.28], "Si91": [2.3, 8.82, 5.71], "Si92": [6.16, 6.86, 0.78], "Si93": [6.97, 8.68, 5.82], "Si94": [10.39, 0.79, 0.0], "Si95": [8.6, 9.83, 9.92], "Si96": [8.82, 6.91, 10.03], "Si97": [7.32, 9.5, 1.47], "Si98": [8.88, 4.2, 9.13], "Si99": [0.72, 1.46, 9.56], "Si100": [10.81, 3.46, 7.26], "Si101": [5.08, 2.83, 6.51], "Si102": [8.71, 6.62, 7.13], "Si103": [3.57, 9.97, 3.29], "Si104": [2.44, 3.81, 5.62], "Si105": [7.65, 4.93, 0.45], "Si106": [1.17, 5.21, 8.08], "Si107": [10.91, 8.87, 6.72], "Si108": [6.04, 3.24, 9.4], "Si109": [2.82, 3.57, 2.73], "C110": [8.46, 10.96, 8.68]}}, "gap_in_hse06_ev": 4.17, "gap_in_r2scan_ev": 3.25, "levels": [{"charges": "+2/+1", "above_valence_edge_in_hse06_ev": 1.94, "below_conduction_edge_in_hse06_ev": 2.24, "above_valence_edge_in_r2scan_ev": 1.31}, {"charges": "+1/0", "above_valence_edge_in_hse06_ev": 1.54, "below_conduction_edge_in_hse06_ev": 2.63, "above_valence_edge_in_r2scan_ev": 0.78, "notes_on_hse06": ["Here neither charge is the lowest anywhere in the gap."]}, {"charges": "0/−1", "above_valence_edge_in_hse06_ev": 1.69, "below_conduction_edge_in_hse06_ev": 2.49, "above_valence_edge_in_r2scan_ev": 1.13}, {"charges": "+2/0", "above_valence_edge_in_hse06_ev": 1.74, "below_conduction_edge_in_hse06_ev": 2.44, "above_valence_edge_in_r2scan_ev": 1.04}, {"charges": "+2/−1", "above_valence_edge_in_hse06_ev": 1.72, "below_conduction_edge_in_hse06_ev": 2.45, "above_valence_edge_in_r2scan_ev": 1.07}], "vertical_levels": [{"from_charge": "+2", "to_charge": "+1", "above_valence_edge_in_hse06_ev": 2.93, "below_conduction_edge_in_hse06_ev": 1.25}, {"from_charge": "+1", "to_charge": "+2", "above_valence_edge_in_hse06_ev": 0.89, "below_conduction_edge_in_hse06_ev": 3.28}, {"from_charge": "0", "to_charge": "−1", "above_valence_edge_in_hse06_ev": 2.67, "below_conduction_edge_in_hse06_ev": 1.5}, {"from_charge": "−1", "to_charge": "0", "above_valence_edge_in_hse06_ev": 0.72, "below_conduction_edge_in_hse06_ev": 3.45}], "u_by_charge_in_hse06_ev": {"+1": -0.4, "0": 0.15}, "states_in_hse06": [{"charge": "+2", "unpaired_electrons": 1, "carriers": "on or beside the defect", "lowest_of_the_charges_tried_at_fermi_levels": "below 1.72 eV", "formation_energy_in_r2scan_ev": 2.38, "correction_included_in_hse06_ev": 0.5, "bonds_of_the_added_C": "N at 1.34, Si at 1.85, Hf at 2.02, Hf at 2.21 Å", "new_bonds_between_anions": ["N26–C110 at 1.34 Å"], "atoms_with_most_spin": [{"atom": "N26", "spin": 0.35, "from_the_added_atom_angstrom": 1.3, "bonds": "C at 1.34, Si at 1.87, Hf at 2.13, Hf at 2.37 Å"}, {"atom": "C110", "spin": 0.32}, {"atom": "Hf7", "spin": 0.14, "from_the_added_atom_angstrom": 2.0, "bonds": "C at 2.02, N at 2.08, O at 2.15, O at 2.20, N at 2.25, O at 2.80 Å"}], "unpaired_electrons_tried_in_either_method": [1, 3], "starts": {"HSE06": 1, "r²SCAN": 18}, "largest_force_ev_per_angstrom": 0.018, "relaxed_positions_of_atoms_that_moved_over_0.15_angstrom": {"Hf1": [3.25, 9.95, 8.97], "Hf3": [7.92, 3.19, 6.05], "Hf4": [0.32, 2.07, 4.15], "Hf5": [-0.79, 7.26, 2.14], "Hf6": [10.76, 4.14, 0.76], "Hf7": [9.58, 0.96, 7.9], "Hf8": [0.76, 9.84, 2.66], "Hf10": [9.57, 10.85, 4.37], "Hf11": [5.79, 10.9, 10.71], "Hf14": [5.58, 1.04, 2.99], "Hf15": [6.08, 0.47, 8.0], "Hf19": [0.44, 7.54, 10.23], "N24": [6.19, 5.09, 1.42], "N25": [8.51, 5.95, 8.56], "N26": [7.79, 11.05, -1.38], "N28": [4.16, 0.0, 4.18], "N33": [10.77, 3.57, 5.54], "N36": [-0.85, 0.5, 3.86], "N39": [6.31, 2.92, 7.61], "O43": [6.39, 7.81, 2.1], "O46": [4.46, 1.3, 6.82], "O47": [10.66, 9.19, 8.6], "O48": [9.63, 1.99, 0.83], "O51": [4.78, 4.17, 9.7], "O52": [4.33, 9.52, 10.79], "O55": [10.68, 6.65, 3.99], "O56": [11.22, 5.86, 1.47], "O57": [7.72, 0.77, 3.5], "O58": [8.66, 1.38, 6.0], "O60": [0.74, 8.17, 6.15], "O61": [7.66, 9.21, 4.02], "O62": [8.27, 8.43, 9.37], "O63": [9.94, 4.41, 10.15], "O65": [6.96, 10.21, 6.31], "O66": [4.02, 8.29, 3.01], "O67": [2.0, 8.86, 10.1], "O68": [10.08, 7.19, 10.63], "O70": [5.53, 1.66, 9.78], "O71": [10.59, 9.41, 3.43], "O73": [1.23, 7.56, 3.05], "O75": [0.96, 6.81, 8.41], "O78": [10.06, 10.44, -0.25], "O81": [7.54, 7.64, 6.37], "O82": [6.73, 10.36, 1.63], "O83": [4.36, 1.08, 1.27], "O84": [5.43, 8.33, 5.15], "O85": [5.22, 10.4, 8.72], "O86": [10.26, 10.24, 6.36], "O87": [8.84, 8.54, 1.76], "O88": [2.04, 6.75, 0.03], "O89": [0.35, 8.57, 1.07], "Si92": [6.13, 6.74, 0.89], "Si93": [6.9, 8.83, 5.48], "Si95": [9.19, 9.75, 9.49], "Si96": [8.59, 6.95, 9.98], "Si97": [7.44, 9.0, 2.34], "Si98": [8.75, 4.29, 9.07], "Si100": [10.84, 3.62, 7.24], "Si107": [10.84, 8.82, 6.97], "C110": [8.49, 11.31, 8.78]}}, {"charge": "+1", "unpaired_electrons": 0, "carriers": "on or beside the defect", "formation_energy_in_r2scan_ev": 3.69, "correction_included_in_hse06_ev": 0.11, "bonds_of_the_added_C": "N at 1.42, Si at 1.84, Hf at 1.95, Hf at 2.18 Å", "new_bonds_between_anions": ["N26–C110 at 1.42 Å"], "other_minima": [{"uncorrected_energy_over_this_in_hse06_ev": 0.27, "unpaired_electrons": 0}, {"uncorrected_energy_over_this_in_hse06_ev": 1.02, "unpaired_electrons": 2, "carriers": "some trapped elsewhere in the film"}], "unpaired_electrons_tried_in_either_method": [0, 2], "starts": {"HSE06": 4, "r²SCAN": 19}, "largest_force_ev_per_angstrom": 0.026, "relaxed_positions_of_atoms_that_moved_over_0.15_angstrom": {"Hf1": [3.24, 9.97, 8.97], "Hf4": [0.33, 2.06, 4.15], "Hf5": [-0.78, 7.25, 2.12], "Hf6": [10.76, 4.13, 0.75], "Hf7": [9.55, 0.95, 7.94], "Hf10": [9.58, 10.85, 4.37], "Hf11": [5.79, 10.94, 10.66], "Hf13": [1.27, 6.37, 4.54], "Hf14": [5.58, 1.01, 2.97], "Hf15": [6.15, 0.43, 8.03], "Hf19": [0.39, 7.61, 10.2], "N24": [6.19, 5.08, 1.41], "N25": [8.51, 5.95, 8.56], "N26": [7.76, 11.11, -1.3], "N27": [10.85, 0.99, 9.57], "N28": [4.16, -0.01, 4.18], "N33": [10.78, 3.57, 5.54], "N36": [-0.84, 0.49, 3.86], "N38": [7.59, 6.54, -0.02], "N39": [6.32, 2.96, 7.59], "O41": [11.19, 5.07, 7.85], "O43": [6.4, 7.78, 2.13], "O46": [4.49, 1.28, 6.82], "O47": [10.65, 9.2, 8.56], "O48": [9.64, 1.98, 0.81], "O51": [4.77, 4.2, 9.69], "O52": [4.31, 9.52, 10.78], "O55": [10.67, 6.64, 3.98], "O56": [11.21, 5.85, 1.47], "O57": [7.74, 0.76, 3.48], "O58": [8.64, 1.37, 6.0], "O60": [0.74, 8.16, 6.14], "O61": [7.67, 9.19, 4.03], "O62": [8.26, 8.44, 9.35], "O63": [9.94, 4.4, 10.14], "O65": [6.96, 10.18, 6.31], "O66": [4.02, 8.29, 3.01], "O67": [1.97, 8.91, 10.09], "O68": [10.07, 7.2, 10.63], "O70": [5.48, 1.69, 9.74], "O71": [10.59, 9.41, 3.41], "O73": [1.23, 7.54, 3.05], "O75": [0.96, 6.81, 8.41], "O81": [7.53, 7.61, 6.36], "O82": [6.7, 10.33, 1.67], "O83": [4.36, 1.08, 1.28], "O84": [5.43, 8.31, 5.15], "O85": [5.2, 10.4, 8.71], "O86": [10.24, 10.22, 6.31], "O87": [8.83, 8.52, 1.77], "O89": [0.36, 8.56, 1.07], "Si92": [6.12, 6.73, 0.9], "Si93": [6.91, 8.81, 5.49], "Si95": [9.09, 9.83, 9.48], "Si96": [8.58, 6.97, 9.97], "Si97": [7.43, 8.99, 2.35], "Si98": [8.75, 4.28, 9.07], "Si100": [10.85, 3.62, 7.25], "Si105": [7.54, 4.84, 0.39], "Si107": [10.83, 8.82, 6.95], "C110": [8.51, 11.46, 8.85]}}, {"charge": "0", "unpaired_electrons": 1, "carriers": "on or beside the defect", "formation_energy_in_r2scan_ev": 4.47, "bonds_of_the_added_C": "Si at 1.83, Hf at 2.10, Hf at 2.19 Å", "atoms_with_most_spin": [{"atom": "C110", "spin": 0.73}], "other_minima": [{"uncorrected_energy_over_this_in_hse06_ev": 0.08, "unpaired_electrons": 1}], "unpaired_electrons_tried_in_either_method": [1], "starts": {"HSE06": 2, "r²SCAN": 16}, "largest_force_ev_per_angstrom": 0.023, "relaxed_positions_of_atoms_that_moved_over_0.15_angstrom": {"Hf1": [3.31, 10.01, 8.67], "Hf2": [8.63, 2.58, 2.61], "Hf5": [-0.55, 7.1, 1.9], "Hf7": [9.47, 0.54, 8.05], "Hf8": [0.87, 9.77, 2.52], "Hf9": [3.2, 8.41, 0.25], "Hf10": [9.56, 10.65, 4.11], "Hf11": [5.6, 11.13, 10.34], "Hf12": [3.23, 0.41, 5.52], "Hf14": [6.14, 0.51, 2.58], "Hf15": [6.31, 0.4, 7.58], "Hf19": [0.37, 7.69, 9.93], "Hf20": [5.93, 4.2, 3.3], "N21": [2.94, 7.39, 5.26], "N22": [2.33, 10.01, 4.16], "N24": [6.19, 5.08, 1.46], "N25": [8.72, 6.01, 8.75], "N26": [7.21, 10.83, 0.47], "N28": [4.4, -0.08, 3.86], "N29": [2.93, 10.05, 1.6], "N30": [2.93, 10.05, 6.64], "N32": [8.07, 4.0, 4.02], "N36": [-0.79, 0.37, 3.83], "N38": [7.54, 6.52, -0.01], "N39": [6.32, 3.38, 7.55], "O43": [6.41, 7.86, 2.04], "O46": [4.63, 1.44, 6.61], "O47": [10.94, 9.49, 8.26], "O48": [9.76, 2.1, 0.92], "O49": [6.07, 3.0, 5.12], "O52": [4.37, 9.48, 10.41], "O54": [2.88, 4.23, 1.2], "O55": [10.83, 6.59, 4.03], "O56": [11.54, 5.73, 1.47], "O57": [7.86, 1.07, 3.73], "O60": [0.73, 8.3, 5.9], "O61": [7.76, 7.82, 4.45], "O62": [8.16, 8.58, 9.93], "O65": [7.14, 9.94, 6.08], "O66": [4.16, 8.23, 3.09], "O67": [2.04, 8.82, 9.66], "O68": [10.14, 7.23, 10.74], "O70": [5.74, 1.68, 9.42], "O71": [10.57, 9.34, 3.04], "O72": [2.08, 2.18, 5.44], "O73": [1.29, 7.59, 2.92], "O74": [5.05, 5.87, 4.06], "O75": [0.81, 6.73, 8.21], "O78": [9.91, 10.58, 0.08], "O82": [7.84, 9.85, 2.99], "O83": [4.33, 1.05, 1.06], "O84": [5.37, 8.18, 5.42], "O85": [5.28, 10.48, 8.31], "O86": [10.13, 10.22, 6.08], "O87": [8.96, 7.46, 2.18], "O88": [1.99, 6.79, -0.34], "O89": [0.55, 8.58, 0.8], "Si90": [4.42, 7.31, 4.44], "Si91": [2.27, 8.92, 5.57], "Si92": [6.08, 6.72, 0.91], "Si93": [6.91, 8.38, 5.74], "Si94": [10.43, 0.84, 0.16], "Si95": [8.32, 10.11, 10.5], "Si96": [8.59, 7.03, 10.16], "Si97": [7.75, 8.23, 2.86], "Si101": [5.14, 3.01, 6.43], "Si103": [3.73, 9.8, 3.07], "Si108": [6.06, 3.29, 9.26], "C110": [8.23, 10.99, 8.9]}}, {"charge": "−1", "unpaired_electrons": 0, "lowest_of_the_charges_tried_at_fermi_levels": "above 1.72 eV", "formation_energy_in_r2scan_ev": 5.59, "correction_included_in_hse06_ev": 0.11, "bonds_of_the_added_C": "Si at 1.80, Hf at 2.01, Hf at 2.09, Hf at 2.92 Å", "other_minima": [{"uncorrected_energy_over_this_in_hse06_ev": 0.12, "unpaired_electrons": 0}], "unpaired_electrons_tried_in_either_method": [0], "starts": {"HSE06": 3, "r²SCAN": 10}, "largest_force_ev_per_angstrom": 0.038, "relaxed_positions_of_atoms_that_moved_over_0.15_angstrom": {"Hf1": [3.34, 10.04, 8.68], "Hf2": [8.65, 2.58, 2.6], "Hf5": [-0.53, 7.11, 1.9], "Hf7": [9.42, 0.52, 8.1], "Hf8": [0.88, 9.78, 2.53], "Hf9": [3.21, 8.44, 0.25], "Hf10": [9.56, 10.66, 4.13], "Hf11": [5.67, 11.15, 10.33], "Hf12": [3.26, 0.39, 5.52], "Hf14": [6.16, 0.5, 2.55], "Hf15": [6.38, 0.41, 7.61], "Hf19": [0.38, 7.71, 9.92], "Hf20": [5.96, 4.19, 3.3], "N22": [2.35, 9.99, 4.17], "N24": [6.19, 5.08, 1.47], "N25": [8.72, 6.02, 8.77], "N26": [7.27, 10.84, 0.48], "N28": [4.42, -0.09, 3.86], "N29": [2.95, 10.05, 1.61], "N30": [2.95, 10.04, 6.65], "N32": [8.08, 4.0, 4.02], "N36": [-0.77, 0.37, 3.85], "N38": [7.56, 6.52, 0.01], "N39": [6.35, 3.3, 7.57], "O43": [6.44, 7.87, 2.06], "O46": [4.62, 1.43, 6.6], "O47": [10.97, 9.45, 8.27], "O48": [9.79, 2.09, 0.93], "O49": [6.09, 3.0, 5.13], "O51": [4.84, 4.27, 9.74], "O52": [4.38, 9.5, 10.41], "O54": [2.91, 4.24, 1.22], "O55": [10.84, 6.58, 4.03], "O56": [11.56, 5.73, 1.47], "O57": [7.88, 1.07, 3.7], "O60": [0.74, 8.29, 5.92], "O61": [7.77, 7.82, 4.46], "O62": [8.16, 8.6, 9.96], "O65": [7.13, 9.98, 6.02], "O66": [4.19, 8.22, 3.11], "O67": [2.06, 8.84, 9.65], "O68": [10.15, 7.24, 10.75], "O70": [5.54, 1.79, 9.5], "O71": [10.58, 9.36, 3.05], "O72": [2.1, 2.18, 5.44], "O73": [1.3, 7.58, 2.93], "O74": [5.06, 5.86, 4.08], "O75": [0.86, 6.73, 8.24], "O76": [0.81, 11.18, 0.94], "O78": [9.95, 10.57, 0.04], "O82": [7.86, 9.85, 3.0], "O83": [4.37, 1.03, 1.08], "O84": [5.39, 8.15, 5.45], "O85": [5.31, 10.49, 8.32], "O86": [10.12, 10.18, 6.08], "O87": [8.99, 7.46, 2.19], "O88": [2.02, 6.8, -0.33], "O89": [0.58, 8.57, 0.81], "Si90": [4.44, 7.3, 4.46], "Si91": [2.29, 8.92, 5.58], "Si92": [6.09, 6.73, 0.93], "Si93": [6.93, 8.41, 5.74], "Si94": [10.46, 0.84, 0.15], "Si95": [8.35, 10.16, 10.43], "Si96": [8.59, 7.05, 10.17], "Si97": [7.78, 8.23, 2.87], "Si101": [5.15, 2.98, 6.43], "Si103": [3.75, 9.79, 3.08], "Si108": [6.03, 3.32, 9.27], "C110": [8.21, 11.08, 8.89]}}]}